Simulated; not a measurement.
{"formula": "Tl2U2SnSe6", "space_group": "C2/m", "property": "magnetic ground state among collinear orders", "method": {"name": "r²SCAN+rVV10", "program": "dft", "known_error": "On compounds of Ce, Yb and the actinides in our tests, it told rightly whether a magnet has a net moment or is an antiferromagnet in 29 of 41, and gave moments to 30 of 43 that have no magnetic order. Its competing phases and elements may have used any of our builds. Put on one zero, their energies agreed within 0.13 meV per atom in nine of ten, but about one magnetic run in fifty ended in another state."}, "notes": ["The moments are spins alone, and a site's is that within a sphere whose radius is about 0.4 of its atom's shortest bond.", "A label such as Se1 counts that element's sites, in the structure's order.", "The values with spin–orbit coupling rest on a further run, with no atom moved and the spins started along c. All the others leave it out. A small change in an actinide's spin doesn't show that the coupling matters little.", "A partly filled 5f shell has several states in r²SCAN, and a calculation can end in one that is up to 0.1 eV per atom above the lowest, with another gap and another ranking of the magnetic orders.", "The moments on uranium are the spins alone, without the orbital moment, which opposes the spin and is usually as large or larger. The real moments on uranium, and their order, may be quite different, or they may vanish.", "r²SCAN puts the filled 5f levels of uranium too high and the empty ones too low, which can close a gap.", "The ground state's band edges weren't searched for again with spin–orbit coupling, so its gap with that may be too wide. The ground state's two gaps alone don't show whether spin–orbit coupling has inverted the bands.", "r²SCAN+rVV10 can give a metal moments that are too large, or that the real one lacks, and can choose the wrong order."], "caution": "Some of these results are doubtful; see the notes after them.", "structure": {"cell": {"a": 7.321, "b": 12.577, "c": 7.869, "beta": 106.76}, "sites": [["Tl", "4g", 0, 0.1597, 0], ["U", "4h", 0, 0.3334, 0.5], ["Sn", "2c", 0, 0, 0.5], ["Se", "4i", 0.2877, 0, 0.2942], ["Se", "8j", 0.2414, 0.1756, 0.7087]], "relaxed_in": "r²SCAN+rVV10", "starting_structure": "a calculated one from the Alexandria database"}, "values": {"magnetic_order": "antiferromagnetic", "kind_of_order_is_decided_in_this_method": false, "net_moment_μB_per_formula_unit": 0.0, "site_moments_μB": {"U": [2.05, -2.05], "Se1": [0.08, -0.08], "Se2": [0.08, -0.08]}, "with_spin_orbit": {"sizes_of_spin_moments_μB": {"U": 1.89}}, "without_it_on_the_same_k_points": {"sizes_of_spin_moments_μB": {"U": 2.05}}, "list_of_orders": [{"order": "the ground state's order (spins opposed in none of the U–U pairs at 4.19 Å, none at 4.22 Å and all at 7.87 Å)", "energy_meV_per_magnetic_atom": -0.5}, {"order": "parallel spins", "energy_meV_per_magnetic_atom": 0}, {"order": "spins opposed in none of the U–U pairs at 4.19 Å, half at 4.22 Å and none at 7.87 Å", "energy_meV_per_magnetic_atom": 17.2}, {"order": "spins opposed in none of the U–U pairs at 4.19 Å, half at 4.22 Å and all at 7.87 Å", "energy_meV_per_magnetic_atom": 17.9}, {"order": "spins opposed in all of the U–U pairs at 4.19 Å, none at 4.22 Å and all at 7.87 Å", "energy_meV_per_magnetic_atom": 19.8}]}, "ground_state": {"method": "r²SCAN+rVV10", "program": "dft", "energy_above_hull_meV_per_atom": 18}, "notes_on_the_results": {"notes": ["By their coarse meshes of k-points, the list's energies can be several meV off.", "The magnetic order is undecided, since the lowest states are too close to rank with confidence. One of them has a net moment of 4.0 μB per formula unit, and the values are for another. Spins are parallel out to 7.32 Å, and opposed in all of the U–U pairs at 7.87 Å and in all at 7.94 Å. The spins form alternating (001) layers, 7.5 Å apart.", "This is the lowest state found from 14 collinear starts. The list's distances and energies, per U, are from rougher runs with fewer k-points, on the structure relaxed from parallel spins. With the full k-points, and relaxed only where that promised a gain, this state lies 0.6 meV per U below parallel spins. Relaxing this order promised next to no gain, so its structure is the one to which the parallel start relaxed. The list leaves out further states, from +19.7 up."]}}